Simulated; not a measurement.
{"material": "amorphous SiO₂/largely crystalline HfO₂ with an oxide layer of 50% Gd and 50% La, at 10.9×10¹⁴ cations/cm²", "family": "thinner and thicker dipole layers between amorphous silica and largely crystalline hafnia", "design": {"dopant": "Gd", "codopant": "La", "share": 50, "cations": 12}, "added_cations_1e14_per_cm2": {"Gd": 5.44, "La": 5.44}, "method": "Learned potentials made this structure. NEP89 quenched the two films, and PET-MAD relaxed them, and then, with every mass set to 25 u, melted the middle of the stack at 5000 K, held it at 3200 K for 4.5 ps, cooled it to 1400 K in 9 ps and then to 100 K, and relaxed it. r²SCAN in VASP at 420 eV (PAW, Γ point, dipole correction) then relaxed it for up to 12 steps, towards 0.12 eV/Å. Atoms tagged 0 stayed where the potentials put them, and those tagged 2 moved as one body. A threshold shift is the vacuum step of a blank, which is the same stack with a layer of HfO₂, less this stack's. The learned potential is poor for open 4f shells, so it melted Y in place of Gd, and only the DFT relaxation tells the two apart. There Gd is trivalent, with its 4f electrons held in the core, so their levels are left out of the gap. Our DFT code has no PAW file of Eu, Gd or Yb with 4f in the core, so VASP calculated these cells. The undoped ones are our DFT code's. The blank's layer has as many cations as this one. What HSE06 adds to the blank is taken from a blank with eight. No cell was tested for whether bonds still join the silica to the hafnia.", "check_against_measurements": "At this dose the method failed its check. With La, Al and Y, mean shifts from the blank were 0.37 V off, where predicting no shift gives 0.29, though the three came out in the measured order. From the stack with no layer, which wasn't the check's zero, they were 0.20 V off. The measured values were interpolated or scaled from other doses, and the other elements and quantities are unchecked at this one. Measured with Gd alone, in other stacks: about −0.35 V from a cap of unknown dose, though +0.11 V without the gate's silicon overlayer (Caraveo-Frescas et al., Applied Physics Letters, 2012). Measured with La alone, in other stacks: −55 mV for each 10¹⁴/cm² (Suarez-Segovia et al., IEEE Electron Device Letters), and −0.35 V from a cap of unknown dose (Sato et al., VLSI Symposium 2008).", "limits": "There is no silicon channel, gate metal or fixed charge, and the layer was put at the interface by hand. The potentials have no explicit long-range electrostatics. PET-MAD's energies favour large dipoles more than r²SCAN's do, so it probably exaggerates differences between layers. The slab's free faces can set its gap. The melt's height is fixed by an assumed volume for each oxide, which the added thickness mostly repeats.", "note": "This is one small glass. Its step scatters from glass to glass by 0.6 to 1.2 V, depending on the layer, so only the mean of many is a prediction. A state's shares are of its weight inside VASP's PAW spheres, and another division would give other shares.", "zero_of_the_shifts": "The blank only adds HfO₂ to HfO₂, which should shift nothing, yet its vacuum step lies 0.41 ± 0.05 V from that of the stack with no layer, for an unknown cause. So the zero of these shifts is unsure by about that much, and those from the blank were mostly more negative than the measured ones.", "threshold_shift_of_all_cells_V": {"mean": -0.717, "standard_error": 0.077, "cells": 127, "mean_from_the_stack_with_no_layer": -0.307}, "r2SCAN": {"vacuum_step_hafnia_less_silica_eV": -0.817, "slab_gap_eV": 4.413, "highest_filled_state_shares": {"O": 0.91, "Si": 0.0, "Hf": 0.05, "Gd": 0.03, "La": 0.01}, "lowest_empty_state_shares": {"O": 0.14, "Si": 0.0, "Hf": 0.85, "Gd": 0.0, "La": 0.0}, "threshold_shift_V": -0.295, "largest_force_left_eV_per_angstrom": 0.277, "dopants": {"Gd": {"effective_coordination_number": 5.73, "oxygen_bond_angstrom": 2.302, "share_of_its_oxygens_on_Si": 0.36, "share_of_its_oxygens_on_Hf": 0.44}, "La": {"effective_coordination_number": 5.14, "oxygen_bond_angstrom": 2.418, "share_of_its_oxygens_on_Si": 0.57, "share_of_its_oxygens_on_Hf": 0.17}}, "Si_O_Si_bridges": 41, "oxygens_on_one_Si": 14, "O_O_bonds": 0}, "structure_from_the_learned_potentials": {"cell_angstrom": [10.5, 10.5, 31.0], "elements": "O O O Si O Si Si Si O O O O O O Si O Si Si O O O O O O Si O Si O O Si Si Si O Si O O O Si Si O O O O O O O O Si O O O Si O Si O O O O O O Si O Si O Si O Si O Si O Si O O O O O O O Hf O O O O O O Hf Hf Hf O Hf O Hf O O Hf O O O O O O O O O O Hf O O Hf O O O O Hf O Hf Hf O O O O Hf O Hf O O Hf O O O Hf Hf O O Hf Hf Hf Hf O Hf Hf O O Hf O O Gd Gd O La Gd La O O O Gd La La O Gd La O O O O Gd O La O O O O O O", "tags": "101000111111111001111000110001010101111100111011101011100000001001110000112112112122122211111222121211211222112211112222212112211111212222212221111111111111111111111111111111", "positions_angstrom": [[2.095, 3.855, 14.34], [4.009, 0.845, 5.891], [0.847, 2.869, 19.842], [4.506, 9.771, 6.006], [3.148, 3.468, 6.359], [2.521, 4.906, 6.955], [2.742, 4.976, 9.798], [8.942, 2.064, 9.922], [4.854, 9.723, 12.672], [9.382, 5.35, 11.086], [10.321, 4.173, 13.212], [2.029, 8.88, 12.724], [1.117, 5.189, 9.821], [10.38, 3.113, 15.639], [6.544, 6.715, 16.558], [4.399, 2.02, 8.251], [7.486, 9.611, 6.198], [3.998, 2.174, 9.878], [0.796, 1.649, 13.628], [3.321, 0.926, 10.602], [7.376, 9.44, 12.108], [7.993, 0.663, 6.056], [10.472, 0.589, 6.441], [8.596, 8.468, 5.783], [5.814, 9.163, 11.548], [8.746, 6.208, 13.732], [9.773, 7.464, 6.339], [3.448, 8.718, 5.295], [9.188, 4.302, 8.469], [3.39, 3.435, 15.216], [3.411, 1.947, 6.954], [0.631, 3.142, 14.172], [0.634, 7.739, 5.45], [9.806, 5.607, 12.671], [2.069, 1.305, 7.612], [5.621, 7.522, 11.522], [3.67, 6.097, 10.57], [8.758, 9.71, 11.281], [10.124, 4.491, 9.902], [8.908, 0.744, 10.871], [2.666, 6.396, 6.247], [0.243, 10.16, 8.836], [8.852, 8.765, 9.976], [2.983, 3.444, 10.196], [4.196, 4.811, 15.567], [9.349, 5.873, 6.266], [5.828, 9.736, 10.018], [0.765, 8.212, 12.02], [0.82, 8.115, 10.381], [8.902, 1.745, 8.335], [5.315, 2.605, 10.719], [9.834, 4.478, 6.98], [6.108, 5.143, 10.266], [6.446, 3.72, 11.042], [10.294, 2.913, 10.282], [1.863, 9.152, 7.135], [10.144, 7.732, 7.916], [6.03, 9.548, 5.425], [9.42, 3.087, 6.175], [0.948, 4.583, 7.129], [9.185, 1.55, 6.734], [3.348, 5.159, 8.312], [5.26, 6.512, 10.272], [7.209, 9.273, 7.76], [2.166, 7.961, 6.021], [7.747, 3.034, 10.364], [10.3, 8.646, 9.234], [6.601, 4.004, 12.604], [1.078, 0.036, 7.497], [4.611, 9.432, 7.604], [5.838, 8.989, 8.558], [5.655, 7.423, 8.947], [1.117, 0.825, 22.006], [3.287, 6.355, 19.754], [1.803, 4.275, 25.652], [8.456, 7.779, 21.707], [0.588, 5.98, 20.082], [4.242, 0.766, 25.702], [9.806, 4.327, 20.22], [8.558, 6.027, 19.875], [1.838, 2.528, 23.696], [0.5, 9.58, 19.992], [1.802, 0.774, 25.649], [7.055, 7.769, 25.653], [5.768, 6.035, 20.324], [5.68, 4.269, 24.179], [0.432, 4.271, 24.177], [8.348, 6.018, 25.277], [3.149, 7.756, 21.9], [7.4, 2.446, 21.597], [8.439, 4.273, 21.765], [1.818, 9.465, 21.538], [5.911, 0.722, 21.922], [4.245, 4.268, 25.703], [5.68, 0.767, 24.18], [9.493, 0.77, 25.705], [3.424, 9.739, 20.313], [1.84, 9.519, 23.695], [6.838, 2.563, 15.985], [9.496, 4.27, 25.703], [8.02, 0.883, 18.07], [0.621, 7.791, 21.927], [9.811, 2.522, 23.887], [10.391, 7.684, 18.078], [8.507, 0.616, 21.516], [8.346, 9.517, 25.278], [9.816, 9.523, 23.889], [4.563, 2.517, 23.89], [7.343, 9.456, 21.55], [5.155, 0.493, 18.072], [7.09, 6.02, 23.694], [9.814, 6.02, 23.884], [8.709, 2.534, 19.994], [4.738, 4.184, 20.342], [5.913, 7.816, 22.094], [1.992, 6.068, 21.503], [8.345, 2.519, 25.28], [4.565, 9.516, 23.887], [7.091, 9.514, 23.696], [7.054, 4.272, 25.65], [1.804, 7.768, 25.646], [4.853, 0.715, 20.026], [1.841, 6.016, 23.691], [9.461, 0.648, 19.494], [6.105, 2.539, 19.999], [4.565, 6.017, 23.887], [0.429, 0.773, 24.18], [4.92, 4.248, 18.382], [0.629, 4.28, 22.031], [5.958, 4.146, 22.046], [9.881, 7.709, 20.078], [1.902, 2.678, 21.535], [9.496, 7.768, 25.699], [3.025, 2.475, 16.484], [0.432, 7.769, 24.175], [5.683, 7.767, 24.18], [3.096, 6.017, 25.275], [3.095, 2.519, 25.278], [4.245, 7.767, 25.703], [7.331, 6.018, 21.578], [3.096, 9.516, 25.277], [7.088, 2.518, 23.697], [7.052, 0.768, 25.65], [4.588, 7.765, 20.527], [7.12, 5.188, 16.684], [2.597, 7.596, 16.266], [3.47, 5.888, 17.502], [5.027, 0.963, 15.899], [1.505, 5.007, 17.308], [9.886, 5.809, 16.813], [6.898, 9.405, 17.901], [8.118, 8.415, 14.426], [9.43, 4.058, 18.139], [6.863, 10.121, 15.718], [3.14, 4.395, 21.598], [6.222, 4.298, 14.662], [1.175, 9.246, 17.043], [2.867, 0.72, 12.804], [3.541, 2.182, 20.429], [1.133, 2.926, 17.605], [8.943, 1.099, 15.892], [6.061, 6.865, 14.99], [9.889, 9.147, 12.337], [5.947, 9.313, 20.003], [5.447, 7.343, 17.586], [7.099, 3.32, 18.031], [9.872, 9.492, 15.573], [3.761, 8.027, 14.335], [8.474, 9.296, 19.594], [7.884, 7.646, 16.723], [3.511, 10.124, 15.043], [0.126, 0.884, 17.777], [4.452, 2.552, 14.326], [0.532, 6.723, 12.632]]}, "structure_after_r2SCAN": {"cell_angstrom": [10.5, 10.5, 31.0], "elements": "O O O Si O Si Si Si O O O O O O Si O Si Si O O O O O O Si O Si O O Si Si Si O Si O O O Si Si O O O O O O O O Si O O O Si O Si O O O O O O Si O Si O Si O Si O Si O Si O O O O O O O Hf O O O O O O Hf Hf Hf O Hf O Hf O O Hf O O O O O O O O O O Hf O O Hf O O O O Hf O Hf Hf O O O O Hf O Hf O O Hf O O O Hf Hf O O Hf Hf Hf Hf O Hf Hf O O Hf O O Gd Gd O La Gd La O O O Gd La La O Gd La O O O O Gd O La O O O O O O", "tags": "101000111111111001111000110001010101111100111011101011100000001001110000112112112122122211111222121211211222112211112222212112211111212222212221111111111111111111111111111111", "positions_angstrom": [[2.125, 3.319, 13.776], [4.009, 0.845, 5.891], [0.882, 2.627, 19.447], [4.506, 9.771, 6.006], [3.148, 3.468, 6.359], [2.521, 4.906, 6.955], [2.733, 4.971, 9.802], [8.939, 2.071, 9.905], [4.83, 9.766, 12.622], [9.289, 5.373, 10.998], [10.382, 4.042, 12.873], [2.01, 8.754, 12.606], [1.109, 5.182, 9.835], [10.392, 3.058, 15.316], [6.551, 6.586, 16.412], [4.399, 2.02, 8.251], [7.486, 9.611, 6.198], [3.992, 2.166, 9.871], [0.424, 1.385, 13.414], [3.3, 0.901, 10.547], [7.359, 9.433, 12.055], [7.993, 0.663, 6.056], [10.472, 0.589, 6.441], [8.596, 8.468, 5.783], [5.799, 9.192, 11.515], [8.685, 5.856, 13.768], [9.773, 7.464, 6.339], [3.448, 8.718, 5.295], [9.188, 4.302, 8.469], [3.425, 3.229, 14.751], [3.411, 1.947, 6.954], [0.542, 2.924, 13.829], [0.634, 7.739, 5.45], [9.721, 5.478, 12.588], [2.069, 1.305, 7.612], [5.594, 7.54, 11.511], [3.648, 6.109, 10.578], [8.736, 9.734, 11.236], [10.112, 4.493, 9.881], [8.875, 0.773, 10.875], [2.666, 6.396, 6.247], [0.243, 10.16, 8.836], [8.811, 8.799, 9.924], [2.986, 3.442, 10.188], [4.088, 4.686, 15.023], [9.349, 5.873, 6.266], [5.814, 9.76, 9.994], [0.69, 8.146, 11.968], [0.763, 8.038, 10.338], [8.902, 1.745, 8.335], [5.317, 2.592, 10.688], [9.834, 4.478, 6.98], [6.054, 5.14, 10.189], [6.45, 3.714, 10.919], [10.287, 2.916, 10.272], [1.863, 9.152, 7.135], [10.144, 7.732, 7.916], [6.03, 9.548, 5.425], [9.42, 3.087, 6.175], [0.948, 4.583, 7.129], [9.185, 1.55, 6.734], [3.348, 5.159, 8.312], [5.234, 6.517, 10.254], [7.209, 9.273, 7.76], [2.166, 7.961, 6.021], [7.72, 3.039, 10.21], [10.27, 8.649, 9.218], [6.765, 4.021, 12.438], [1.078, 0.036, 7.497], [4.611, 9.432, 7.604], [5.838, 8.989, 8.558], [5.655, 7.423, 8.947], [1.198, 0.61, 21.554], [3.31, 6.192, 19.307], [1.9, 4.066, 25.179], [8.535, 7.574, 21.263], [0.646, 5.777, 19.66], [4.339, 0.557, 25.229], [9.876, 4.139, 19.83], [8.629, 5.835, 19.434], [1.935, 2.32, 23.222], [0.598, 9.387, 19.546], [1.899, 0.566, 25.175], [7.152, 7.561, 25.18], [5.805, 5.786, 19.893], [5.777, 4.061, 23.706], [0.528, 4.063, 23.704], [8.445, 5.81, 24.804], [3.255, 7.563, 21.412], [7.476, 2.247, 21.171], [8.49, 4.095, 21.33], [1.921, 9.261, 21.072], [5.991, 0.526, 21.503], [4.342, 4.059, 25.23], [5.776, 0.559, 23.707], [9.59, 0.562, 25.231], [3.5, 9.546, 19.84], [1.937, 9.311, 23.221], [6.945, 2.41, 15.618], [9.592, 4.061, 25.229], [8.138, 0.756, 17.694], [0.719, 7.599, 21.47], [9.908, 2.314, 23.414], [10.458, 7.496, 17.685], [8.576, 0.423, 21.095], [8.443, 9.309, 24.805], [9.913, 9.314, 23.416], [4.66, 2.309, 23.416], [7.434, 9.252, 21.114], [5.254, 0.382, 17.688], [7.187, 5.812, 23.22], [9.911, 5.812, 23.41], [8.795, 2.342, 19.615], [4.791, 3.933, 19.921], [5.999, 7.604, 21.613], [2.085, 5.893, 21.035], [8.442, 2.311, 24.806], [4.662, 9.308, 23.413], [7.188, 9.306, 23.222], [7.151, 4.063, 25.176], [1.901, 7.56, 25.173], [4.922, 0.514, 19.633], [1.938, 5.808, 23.217], [9.577, 0.478, 19.103], [6.168, 2.32, 19.599], [4.662, 5.809, 23.413], [0.526, 0.565, 23.706], [4.883, 3.988, 17.97], [0.699, 4.066, 21.588], [6.024, 3.93, 21.607], [9.964, 7.52, 19.653], [1.97, 2.472, 21.102], [9.593, 7.56, 25.226], [3.081, 2.346, 16.065], [0.529, 7.56, 23.701], [5.78, 7.559, 23.706], [3.193, 5.808, 24.802], [3.192, 2.311, 24.805], [4.342, 7.558, 25.23], [7.39, 5.83, 21.114], [3.193, 9.308, 24.804], [7.185, 2.31, 23.223], [7.149, 0.56, 25.176], [4.688, 7.551, 20.015], [7.112, 5.058, 16.509], [2.678, 7.426, 15.904], [3.479, 5.68, 17.09], [5.106, 0.796, 15.498], [1.514, 4.856, 16.886], [9.865, 5.625, 16.461], [7.001, 9.309, 17.551], [8.143, 8.21, 14.204], [9.511, 3.832, 17.772], [6.922, 9.94, 15.312], [3.188, 4.197, 21.116], [6.275, 4.241, 14.454], [1.246, 9.1, 16.638], [2.721, 0.63, 12.711], [3.605, 1.962, 20.038], [1.207, 2.758, 17.234], [9.028, 0.953, 15.453], [5.992, 6.736, 14.861], [9.865, 9.136, 12.261], [6.026, 9.162, 19.605], [5.486, 7.236, 17.461], [7.235, 3.079, 17.702], [9.882, 9.305, 15.231], [3.819, 7.911, 14.073], [8.583, 9.136, 19.207], [7.911, 7.494, 16.474], [3.368, 10.013, 14.875], [0.208, 0.701, 17.358], [4.542, 2.364, 13.933], [0.34, 6.705, 12.636]]}, "run_times": ["melt and quench of 2 cells with the learned potential PET-MAD, 64 runs (174 atoms): 2,532 to 4,941 s each on 4 vCPUs (AMD EPYC, Intel Xeon).", "r²SCAN relaxation in VASP, 127 runs (174 atoms): 2,236 to 8,205 s each on 16 vCPUs (AMD EPYC, Intel Xeon).", "HSE06 single point in VASP, 4 runs (174 atoms): 1,864 to 2,504 s each on 16 vCPUs (AMD EPYC, Intel Xeon)."]}